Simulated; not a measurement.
{"formula": "Y2CuAu3", "space_group": "P4mm", "property": "Mössbauer parameters", "of": {"nucleus": "197Au"}, "method": {"name": "r²SCAN", "program": "dft", "known_error": "Those of linear gold(I) were 11 to 38% too small, and those of square-planar gold(III) up to 1.9 mm/s off, most of all where the measured one is near zero."}, "notes": ["Spin–orbit coupling is left out, which can move the gradients at and beside Au. In our tests it moved some heavy elements' by next to nothing, and Bi's in Bi₂Se₃ by over half.", "The line was fitted to shifts from −1.47 to +2.45 mm/s, so one outside that range may be further off."], "structure": {"cell": {"a": 3.684, "c": 8.908}, "sites": [["Y", "1a", 0, 0, 0], ["Y", "1b", 0.5, 0.5, 0.4967], ["Cu", "1a", 0, 0, 0.3265], ["Au", "1a", 0, 0, 0.6529], ["Au", "1b", 0.5, 0.5, 0.1747], ["Au", "1b", 0.5, 0.5, 0.8341]], "relaxed_in": "r²SCAN", "starting_structure": "a calculated one from the Open Quantum Materials Database"}, "values": {"sites": {"Au1": {"isomer_shift_mm_per_s": null, "quadrupole_splitting_mm_per_s": -1.88, "Vzz_1e21_V_per_m2": -17.7, "asymmetry": 0, "Vzz_axis": "along c (along its bonds to Cu and Y)"}, "Au2": {"isomer_shift_mm_per_s": null, "quadrupole_splitting_mm_per_s": -0.5, "Vzz_1e21_V_per_m2": -4.73, "asymmetry": 0, "Vzz_axis": "along c (along its bonds to Au and Y)"}, "Au3": {"isomer_shift_mm_per_s": null, "quadrupole_splitting_mm_per_s": -1.21, "Vzz_1e21_V_per_m2": -11.4, "asymmetry": 0, "Vzz_axis": "along c (along its bonds to Au and Y)"}}}, "ground_state": {"method": "r²SCAN", "program": "dft", "energy_above_hull_meV_per_atom": 55, "magnetic_order": "none"}, "notes_on_the_results": {"notes": ["The parameters are for atoms at rest. Velocities are for the γ ray of 77.3 keV. The splitting has the sign of eQVzz, for the ground level's tabulated quadrupole moment Q of +547 mb (Stone, IAEA, INDC(NDS)-0833, 2021). A site's number counts its element's sites in the structure's order.", "At Au1 the isomer shift comes out as +5.31 mm/s.", "At Au2 the isomer shift comes out as +5.05 mm/s.", "At Au3 the isomer shift comes out as +5.03 mm/s.", "By Löwdin's projections in the DFT code, Au1's d orbitals hold 9.62 electrons, and dxy + dx²−y² − (dxz + dyz)/2 − dz² is +0.01, with z along the axis of Vzz; Au2's d orbitals hold 9.63 electrons, and dxy + dx²−y² − (dxz + dyz)/2 − dz² is +0.03, with z along the axis of Vzz; Au3's d orbitals hold 9.63 electrons, and dxy + dx²−y² − (dxz + dyz)/2 − dz² is +0.02, with z along the axis of Vzz. These counts move charge from anions to cations, so they compare only between sites with like neighbours, and to about 0.03 electron. A positive imbalance makes Vzz more positive, but uneven p orbitals, which aren't counted, often outweigh it.", "The isomer shift is against a source in Pt, from the density at the nucleus by a straight line that is fitted to the measured shifts of 12 sites. It misses those by nearly a fifth of their range, so the shift isn't given as a value."]}, "run_times": {"this_property": ["r²SCAN single point with electric field gradients (6 atoms, 3,388 k-points): 56 s on 4 vCPUs (Intel Xeon).", "r²SCAN single point with electric field gradients on a coarser k-mesh as a check (6 atoms, 1,440 k-points): 54 s on 4 vCPUs (Intel Xeon).", "r²SCAN single point (6 atoms, 726 k-points): 24 s on 4 vCPUs (AMD EPYC).", "Together these used 8.9 vCPU-minutes."]}}